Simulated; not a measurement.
{"formula": "Ti3Ni2Rh", "space_group": "P4/mmm", "property": "magnetic ground state among collinear orders", "method": {"name": "r²SCAN", "program": "dft", "known_error": "On metals with no moment on V to Ni or in an f shell in our tests, it told rightly whether a magnet has a net moment or is an antiferromagnet in 4 of 7, gave moments to 7 of 18 that have no magnetic order, and made weak magnets' moments several times too large. Its competing phases and elements may have used any of our builds. Put on one zero, their energies agreed within 0.13 meV per atom in nine of ten, but about one magnetic run in fifty ended in another state."}, "notes": ["The moments are spins alone, and a site's is that within a sphere whose radius is about 0.4 of its atom's shortest bond.", "A label such as Ti1 counts that element's sites, in the structure's order.", "The polarisation is averaged over about 0.1 eV.", "r²SCAN can give a metal moments that are too large, or that the real one lacks, and can choose the wrong order."], "caution": "Some of these results are doubtful; see the notes after them.", "values": {"magnetic_order": "ferromagnetic", "kind_of_order_is_decided_in_this_method": false, "net_moment_μB_per_formula_unit": 0.78, "magnetisation_T": 0.11, "site_moments_μB": {"Ti1": 0.54, "Ni": 0.05}, "spin_polarisation_at_fermi_level_percent": 8, "list_of_orders": [{"order": "spins opposed in none of the Ti1–Ti1 pairs at 2.99 Å and all at 9.31 Å", "energy_meV_per_magnetic_atom": -0.9}, {"order": "spins opposed in none of the Ti1–Ti1 pairs at 2.99 Å and half at 9.31 Å", "energy_meV_per_magnetic_atom": -0.8}, {"order": "parallel spins", "energy_meV_per_magnetic_atom": 0}, {"order": "spins opposed in 1/4 of the Ti1–Ti1 pairs at 2.99 Å and none at 9.31 Å", "energy_meV_per_magnetic_atom": 9.3}]}, "structure": {"cell": {"a": 2.994, "c": 9.31}, "sites": [["Ti", "1a", 0, 0, 0], ["Ti", "2g", 0, 0, 0.3244], ["Ni", "2h", 0.5, 0.5, 0.1813], ["Rh", "1d", 0.5, 0.5, 0.5]], "relaxed_in": "r²SCAN", "starting_structure": "a calculated one from the Alexandria database"}, "ground_state": {"method": "r²SCAN", "program": "dft", "energy_above_hull_meV_per_atom": 66}, "notes_on_the_results": {"notes": ["By their coarse meshes of k-points, the list's energies can be several meV off.", "The magnetic order is undecided, since the lowest states are too close to rank with confidence. One of them has opposed spins and no net moment, and the values are for another.", "This is the lowest state found from ten collinear starts. The list's distances and energies, per magnetic atom, are from rougher runs with fewer k-points, on the structure relaxed from parallel spins. With the two compared states relaxed and with the full k-points, the best other state lies 0.5 meV per magnetic atom higher. The list leaves out further states, from +27 up. The atoms that count as magnetic here are 1/3 of the Ti."]}}